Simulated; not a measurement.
{"reaction": "BMeF2 → BMeF + F", "what": "Loss of F from difluoro(methyl)borane as a radical, in the gas", "ligands": {"Me": "methyl"}, "about": "Each species is calculated as one uncharged molecule in vacuum, in its lowest form found, whatever its form in a real solid, liquid or vapour. Molecules are chosen to fill series, and some have never been made.", "series": ["Loss of F from MMeF2 as a radical, in the gas", "Loss of X from BMeX2 as a radical, in the gas", "Loss of F from BF2Z as a radical, in the gas", "Loss of F from BFₙMe₃₋ₙ as a radical, in the gas"], "method": {"program": "The DFT code, in Gaussian basis sets, with all electrons and scalar relativity (X2C).", "structures": "Shapes, conformers and spins were searched with the learned potential OrbMol-v2. The lowest few of each spin were then relaxed in PBE0-D3(BJ), which also gave the harmonic vibrations. That used x2c-TZVPPall on C and H, and the energies' basis on other atoms.", "energies": "Single points on those structures, each with a search for lower electronic states, in x2c-TZVPPall (quadruple zeta from K on) with added diffuse functions, and with no counterpoise correction. Open shells are unrestricted, and so is a singlet where that lowers it. Each species has the spin that is lowest in ωB97M-V, which is the main method. ωB97M(2) is a double hybrid.", "CCSD(T)": "On restricted Hartree–Fock orbitals, in x2c-TZVPPall, plus MP2's change on going to x2c-QZVPPall with added diffuse functions. Hf to Hg instead have cc-pwCVTZ-PP and cc-pwCVQZ-PP, with core potentials. The valence is correlated, with any shells just under it, and the rest is frozen. It isn't extrapolated to a complete basis.", "thermal_terms": "An ideal gas at 1 bar, of rigid rotors with PBE0-D3(BJ)'s unscaled harmonic vibrations. The entropy of modes under about 100 cm⁻¹ is damped by Grimme's formula. Only one conformer counts, so entropies and free energies of floppy molecules are rough. All the methods share these terms, and the spin–orbit shift.", "charges_and_bond_orders": "Intrinsic charges and spin populations come from the DFT code's own form of intrinsic atomic orbitals, and bond orders are Wiberg–Mayer indices in similar orbitals.", "spin_orbit_coupling": "Only degenerate radicals' first-order lowering is counted, from their PBE0 orbitals, or for a free atom from the DFT code's built-in PBE atom."}, "check_against_measurements": "This reaction counts as unchecked, as the check had too few cases like it. On 36 measured main-group bond enthalpies (nearly all to H, halogens or alkyls, and none of them to Ga or In), ωB97M-V is off by a mean of 10 kJ/mol (3.1%), and passes the marks that were set beforehand.", "check_of_the_search": "Of 139 random reactions that were searched again, with 2.5 times the effort and other random starts, 0 of 263 species and 2 of 32 saddles came out over 4 kJ/mol lower. The largest fall in a barrier was 41 kJ/mol (13%). The reaction enthalpies moved by a mean of 0.1 kJ/mol (0.04%). That leaves out 1 whose repeat hadn't ended.", "products_less_reactants": {"enthalpy_at_298_K_kJ_per_mol": {"ωB97M-V": 722.3, "PBE0-D3(BJ)": 699.9, "r²SCAN-D4": 702.2, "ωB97M(2)": 716.8, "CCSD(T)": 718.4}, "agreement": "The 5 values agree on its sign. They span 22 kJ/mol, or 3% of ωB97M-V's.", "its_parts_kJ_per_mol": {"ωB97M-V electronic energy": 733.6, "spin–orbit shift": -1.7, "PBE0-D3(BJ) zero-point energy": -14.6, "heating to 298 K": 4.9}, "PBE0-D3(BJ)_entropy_at_298_K_J_per_mol_K": 144, "ωB97M-V_Gibbs_energy_at_1_bar_kJ_per_mol": {"298 K": 679, "500 K": 650, "700 K": 620}, "D3(BJ)_dispersion's_part_of_PBE0's_value_kJ_per_mol": 1.1}, "the_broken_bond_in_PBE0-D3(BJ)": {"ligand": "F", "distances_Å": {"B–F": 1.323}, "bond_order": 0.98, "relaxed_force_constant_N_per_m": 658, "ligand's_intrinsic_charge_e": -0.35, "ligand's_Bader_charge_e": -0.84, "electronic_energy_to_part_the_unrelaxed_fragments_kJ_per_mol": 711, "their_relaxation_afterwards_kJ_per_mol": {"the rest": -1, "the ligand": 0}}, "ceilings_on_the_rate": {"method": "A rough ceiling, as no path was searched: the equilibrium constant, times the rate at which the two products would rejoin if every collision of hard spheres 5 Å across did so, and at most kT/h. A barrier to rejoining, a change of spin or the need to line up makes the real rate lower, perhaps by powers of ten. It's the forward rate alone, in the high-pressure limit, so a small molecule at a reactor's pressure can be far slower, and a surface far faster. The rates aren't checked against measurements, and an error of 10 kJ/mol changes one 8-fold at 300 °C. The methods share their entropies, whose error can be tenfold too, and isn't in the spread.", "200 °C": {"log10_of_the_rate_per_s": {"ωB97M-V": -62.1, "PBE0-D3(BJ)": -59.7, "r²SCAN-D4": -59.9, "ωB97M(2)": -61.5, "CCSD(T)": -61.7}, "spread_across_methods_in_powers_of_ten": 2.5, "in_ωB97M-V": {"set_by": "the products' parting", "ΔH_kJ_per_mol": 724, "log10_of_the_prefactor_of_exp(−ΔH/RT)_per_s": 17.8}}, "300 °C": {"log10_of_the_rate_per_s": {"ωB97M-V": -48.2, "PBE0-D3(BJ)": -46.2, "r²SCAN-D4": -46.4, "ωB97M(2)": -47.7, "CCSD(T)": -47.9}, "spread_across_methods_in_powers_of_ten": 2.0, "in_ωB97M-V": {"set_by": "the products' parting", "ΔH_kJ_per_mol": 724, "log10_of_the_prefactor_of_exp(−ΔH/RT)_per_s": 17.8}}, "400 °C": {"log10_of_the_rate_per_s": {"ωB97M-V": -38.5, "PBE0-D3(BJ)": -36.7, "r²SCAN-D4": -36.9, "ωB97M(2)": -38.0, "CCSD(T)": -38.2}, "spread_across_methods_in_powers_of_ten": 1.7, "in_ωB97M-V": {"set_by": "the products' parting", "ΔH_kJ_per_mol": 725, "log10_of_the_prefactor_of_exp(−ΔH/RT)_per_s": 17.8}}}, "species": [{"species": "BMeF2", "name": "difluoro(methyl)borane", "formula": "CH3BF2", "spin": "singlet", "starts_relaxed": {"by the learned potential": 24, "by DFT, until clearly higher": 3}, "in_PBE0-D3(BJ)": {"bonds_to_the_centre": [{"ligand": "Me", "count": 1, "distances_Å": {"B–C": 1.554}, "bond_order": 1.01, "relaxed_force_constant_N_per_m": 402, "ligand's_intrinsic_charge_e": -0.15}, {"ligand": "F", "count": 2, "distances_Å": {"B–F": 1.323}, "bond_order": 0.98, "relaxed_force_constant_N_per_m": 658, "ligand's_intrinsic_charge_e": -0.35}], "angles_degrees": {"C–B–F": [122], "F–B–F": [116]}, "centre's_charge_e": {"intrinsic": 0.85, "Bader": 2.31}, "dipole_moment_D": 1.69, "highest_filled_level_eV": -10.28, "orbital_gap_eV": 10.04, "zero_point_energy_kJ_per_mol": 120.9, "entropy_at_298_K_J_per_mol_K": 289, "strongest_harmonic_infrared_bands_[cm⁻¹,km/mol]": [[491, 17], [916, 51], [1277, 50], [1387, 622], [1462, 56]], "atoms_Å": "B 0.000 0.000 0.000; C 0.414 -0.394 -1.445; H -0.321 -1.103 -1.841; H 1.383 -0.892 -1.472; H 0.421 0.464 -2.117; F 0.417 -0.673 1.060; F -0.814 1.014 0.246"}}, {"species": "BMeF", "name": "fluoro(methyl)boron", "formula": "CH3BF", "spin": "doublet", "⟨S²⟩_in_ωB97M-V": 0.751, "starts_relaxed": {"by the learned potential": 24, "by DFT, until clearly higher": 3}, "in_PBE0-D3(BJ)": {"bonds_to_the_centre": [{"ligand": "Me", "count": 1, "distances_Å": {"B–C": 1.553}, "bond_order": 1.07, "relaxed_force_constant_N_per_m": 367, "ligand's_intrinsic_charge_e": -0.13}, {"ligand": "F", "count": 1, "distances_Å": {"B–F": 1.311}, "bond_order": 1.1, "relaxed_force_constant_N_per_m": 686, "ligand's_intrinsic_charge_e": -0.32}], "angles_degrees": {"C–B–F": [123]}, "centre's_charge_e": {"intrinsic": 0.45, "Bader": 1.5}, "centre's_intrinsic_spin_population": 0.88, "dipole_moment_D": 1.48, "highest_filled_level_eV": -5.75, "orbital_gap_eV": 4.5, "zero_point_energy_kJ_per_mol": 106.3, "entropy_at_298_K_J_per_mol_K": 274, "strongest_harmonic_infrared_bands_[cm⁻¹,km/mol]": [[984, 44], [1290, 21], [1365, 256], [1450, 13], [3098, 7]], "atoms_Å": "B 0.000 0.000 0.000; C 1.257 0.598 -0.689; H 2.099 -0.067 -0.459; H 1.168 0.627 -1.774; H 1.503 1.593 -0.305; F -0.390 0.340 1.205"}}, {"species": "F", "name": "fluorine atom", "formula": "F", "smiles": "[F]", "spin": "doublet", "⟨S²⟩_in_ωB97M-V": 0.752}], "run_times": ["search over shapes, conformers and spins, with the learned potential OrbMol-v2, 2 runs (6 to 7 atoms): 15 to 27 s each on 4 vCPUs (AMD EPYC).", "PBE0-D3(BJ) relaxations and vibrations, in the DFT code, 3 runs (1 to 7 atoms): 4 to 82 s each on 4 vCPUs (AMD EPYC).", "single points in four functionals, with PBE0's charges and bond orders, in the DFT code, 3 runs (1 to 7 atoms): 3 to 40 s each on 4 vCPUs (AMD EPYC).", "CCSD(T) in a triple-zeta basis, and MP2 in a quadruple-zeta one, in the DFT code (7 atoms): 18 s on 8 vCPUs (AMD EPYC).", "CCSD(T) in a triple-zeta basis, and MP2 in a quadruple-zeta one, in the DFT code, 2 runs (1 to 6 atoms): 4 to 25 s each on 4 vCPUs (AMD EPYC).", "PBE0-D3(BJ) single points of the two unrelaxed fragments, in the DFT code (6 atoms): 8 s on 4 vCPUs (AMD EPYC)."]}